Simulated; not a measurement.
{"title": "Diffusion of Cu through NbB₂, by Nb vacancies", "series": ["Cu in conducting borides, oxides and phosphides, on a metal's site", "Guests in NbB₂, on the Nb site"], "method": "Plane-wave PAW DFT in our DFT code, in a neutral periodic cell of the ideal crystal, of fixed size, at 0 K, with no zero-point energy or spin–orbit coupling. The learned potential PET-OMat-S 1.0 proposed starting structures, and gives none of the values. r²SCAN relaxed them with quicker settings: a 2×2×2 k-mesh, a smearing of 0.2 eV, coarser grids, larger cores for a host's late metals, and plane waves that fade out around 390 eV. r²SCAN's energies are single points at those structures, on a 6×6×5 mesh (interpolated from a coarser one) with that cutoff at 450 eV and a search for lower electronic and magnetic states, and are extrapolated from a smearing of 0.1 eV to none. PBEsol, RPBE and optB86b-vdW gave single points on the coarse mesh, with spin only where r²SCAN has moments and with those structures stretched to each one's own lattice, and take r²SCAN's correction for the mesh. ", "search": "The potential found 9 forms and tried 69 paths between them. r²SCAN then made 16 relaxations, screened the saddles that could matter by single points, and made 11 climbing-image elastic bands, from bent starts. No saddle's vibrations were calculated. The search allows one vacancy, within 5.6 Å of the guest, and at most one host atom on a wrong site, so it leaves out clusters of vacancies. This is diffusion through the perfect lattice, while in a real film grain boundaries are often much faster.", "definitions": "The migration barrier is the highest saddle of the lowest path found on which the guest can travel without end, over the defect's lowest form. The pair has to travel as a whole, so the vacancy must also get round the guest, or leave it and come back. A binding energy is positive where the two attract. The activation energies are the highest saddle over the lone guest on its site, with and without the cost of making the vacancy, and hold at low temperature while few guests are paired. But where a vacancy costs less than the binding energy, most guests on these sites are paired in equilibrium, so the one with equilibrium vacancies counts from the pair, and equals the migration barrier. Clusters aren't allowed for. A guest that prefers another sort of site has to pay that difference too. A removed host atom joins its own pure element (body-centred cubic Nb; α-rhombohedral B), so energies for different sites aren't for one equilibrium. A relaxation volume is by how much the defect would swell the crystal at a fixed shape (which the bulk modulus also assumes), and directions are on the conventional cell's three axes.", "known_errors": "Against measurements, the main method's activation energies with equilibrium vacancies, taken at a pure element's chemical potential or midway between the two and not at these records' narrower limits, were 51% off on average (2.25 eV, and at worst 101% too high, for Mo in MoSi₂) for 10 cases in TiC, ZrC, NbC, NiAl, MoSi₂, TiSi₂, CoSi₂ and TiN, and 9 were too high. That misses our mark for the values. The other functionals erred alike. The cell's size and the search's limits explain a part. The rest, which wasn't tested, is probably that real samples are off stoichiometry, and diffuse by clusters of defects or along boundaries. So diffusion in a real film may be many decades faster. The barrier wasn't checked apart from the other terms. In tests, a final mesh 1.6 times as dense moved 9 barriers by 0.01 eV on average (0.4% of their size, and 0.03 eV at most), and 21 vacancies' formation energies by 0.03 eV on average (1.4% of their size, and 0.13 eV at most). Cells of twice the size moved 14 barriers by 0.09 eV on average (3.0% of their size, and 0.39 eV at most), and 12 vacancies' formation energies by 0.07 eV on average (2.3% of their size, and 0.29 eV at most). VASP in our DFT code's place moved 7 barriers by 0.01 eV on average (0.3% of their size, and 0.02 eV at most), and 4 vacancies' formation energies by 0.01 eV on average (0.3% of their size, and 0.02 eV at most). The search can miss a lower path or form. Of 53 routes that a test searched again, twice as hard and with other potentials, 4 ended with a saddle or a resting form over 0.1 eV lower, and 2 with one that much higher, by up to 23% of the barrier. Binding energies are less sure in proportion. The denser mesh moved 7 of them by 0.03 eV on average (9% of their size, and 0.06 eV at most), and the larger cells moved 10 by 0.04 eV (10%, and 0.14 eV at most).", "host": {"name": "NbB₂", "structure": "AlB₂ type", "space_group": "P6/mmm (191)", "r²SCAN lattice constants, Å": [3.102, 3.102, 3.324], "r²SCAN bulk modulus, GPa": 297, "supercell": "192 sites, at least 12.41 Å from their images", "formation energy, eV per atom": {"r²SCAN": -0.75, "PBEsol": -0.79, "RPBE": -0.71, "optB86b-vdW": -0.74}, "r²SCAN mean Bader charges, e": {"Nb": 1.42, "B": -0.71}}, "values": {"migration barrier, eV": {"r²SCAN": 5.13, "PBEsol": 5.33, "RPBE": 4.97, "optB86b-vdW": 5.04}, "vacancy's formation energy, eV": {"against pure Nb": {"r²SCAN": 1.35, "PBEsol": 1.87, "RPBE": 1.36, "optB86b-vdW": 1.57}}, "binding energy of the lowest pair, eV": {"r²SCAN": 0.15, "PBEsol": 0.07, "RPBE": 0.1, "optB86b-vdW": 0.1}, "activation energy at a fixed concentration of vacancies, eV": {"r²SCAN": 4.98, "PBEsol": 5.26, "RPBE": 4.87, "optB86b-vdW": 4.94}, "r²SCAN binding energy of a pair 5.37 Å apart, partly with the quicker settings, eV": 0.02, "the path's highest hop that moves the guest": {"in which": "an atom of Nb moves 3.08 Å and the guest moves 1.86 Å", "its top over the lowest pair, eV": {"r²SCAN": 5.13, "PBEsol": 5.33, "RPBE": 4.97, "optB86b-vdW": 5.04}}, "directions": "That barrier is for travel within the (0 0 1) plane or any equivalent. A vacancy that goes further than 5.6 Å from the guest wasn't tried, and might open more directions at that barrier.", "migration barrier in all three dimensions (an upper bound), eV": {"r²SCAN": 8.1, "PBEsol": 8.41, "RPBE": 7.81, "optB86b-vdW": 8.1}, "agreement": "r²SCAN, PBEsol, RPBE and optB86b-vdW put the migration barrier from 4.97 to 5.33 eV, a spread of 7% of r²SCAN's value."}, "rates": {"about": "Each is log₁₀ of a rate in s⁻¹, as ν exp(−E/kT) with that functional's energy. ν is 4.7 THz, the frequency in a sine-shaped well of the limiting hop's r²SCAN height, length and mass. That leaves out the entropy and the number of equivalent hops, which can add two or more decades, and an error of 0.1 eV is 0.75 decades at 400 °C.", "one pair's passages over the highest saddle": {"100 °C": {"r²SCAN": -56.6, "PBEsol": -59.3, "RPBE": -54.4, "optB86b-vdW": -55.5}, "400 °C": {"r²SCAN": -25.7, "PBEsol": -27.2, "RPBE": -24.5, "optB86b-vdW": -25.1}, "800 °C": {"r²SCAN": -11.4, "PBEsol": -12.4, "RPBE": -10.7, "optB86b-vdW": -11.0}}}, "the lowest form, in r²SCAN": {"form": "The guest lies off the sites, 0.97 Å from the nearest. Empty sites: Nb (1.0 Å from the guest), Nb (2.1 Å from the guest).", "guest's nearest atoms' distances, Å": {"B": [2.02, 2.02, 2.02, 2.02, 2.59, 2.59, 2.6, 2.6]}, "guest's Bader charge, e": 0.32, "guest's Bader volume, Å³": 11.0, "guest's moment, μB": 0.0, "relaxation volume, Å³": -4.2, "atoms around the guest (x y z from it, Å)": "B 1.07 -0.08 1.71; B 1.07 -0.08 -1.71; B -0.48 -0.97 1.71; B -0.48 -0.97 -1.71; B 1.03 1.72 -1.64; B 1.03 1.72 1.64; B -2.01 -0.04 1.64; B -2.02 -0.04 -1.64; Nb 2.60 0.82 0.00; Nb -2.03 -1.85 0.00; B -0.49 2.60 1.63; B -0.49 2.60 -1.63; B -2.02 1.72 1.64; B -2.02 1.72 -1.64; B 2.59 -0.97 1.64; B 2.59 -0.97 -1.64; B -0.47 -2.73 1.64; B -0.47 -2.73 -1.64"}, "the highest saddle, in r²SCAN": {"on a hop in which": "an atom of Nb moves 3.08 Å and the guest moves 1.86 Å", "guest's nearest atoms' distances, Å": {"B": [2.1, 2.1, 2.28, 2.28, 2.28, 2.28, 2.72, 2.72, 2.72, 2.72], "Nb": [2.61, 2.66, 2.66]}, "guest's Bader charge, e": 0.25, "guest's Bader volume, Å³": 9.7, "guest's moment, μB": 0.03, "relaxation volume, Å³": 0.7, "atoms around the guest (x y z from it, Å)": "B 1.04 -0.60 1.72; B 1.04 -0.60 -1.72; B -0.53 -1.45 1.68; B -0.53 -1.45 -1.68; B 0.99 1.18 1.68; B 0.99 1.18 -1.68; Nb -2.25 1.33 0.00; Nb 1.07 -2.43 0.00; Nb 2.64 0.29 0.00; B -2.09 -0.50 1.66; B -2.09 -0.50 -1.66; B -0.61 2.06 1.67; B -0.61 2.06 -1.67; Nb 0.91 2.92 0.00; Nb -2.08 -2.26 0.00; B -2.09 1.20 2.07; B -2.09 1.20 -2.07; B 2.58 -1.49 1.67; B 2.58 -1.49 -1.67; Nb -0.51 0.29 3.44; Nb -0.51 0.29 -3.44"}, "path": {"about": "Energies here are r²SCAN's with the quicker settings, over form A, which is the lowest with the final ones. These hops can be repeated without end, and each round advances the guest by 1.55 Å along [1 0 0] on average.", "forms": {"A": {"energy, eV": 0.0, "form": "The guest lies off the sites, 0.97 Å from the nearest. Empty sites: Nb (1.0 Å from the guest), Nb (2.1 Å from the guest)."}}, "hops": [{"from": "A", "to": "A", "in which": "an atom of Nb moves 3.08 Å and the guest moves 1.86 Å", "top, eV": 5.13}]}, "notes_on_the_results": {"doubts": ["In r²SCAN this ideal crystal would gain by forming vacancies at any chemical potentials, so a real one probably differs from it, and nothing is given for an equilibrium."]}, "run_times": ["r²SCAN relaxation of the perfect supercell, in our DFT code (192 atoms): 84 s on 16 vCPUs (AMD EPYC).", "r²SCAN single points at the full cutoff, on the fine mesh with a search for lower electronic states, and on the coarse mesh, in our DFT code, 4 runs (191 to 192 atoms): 807 to 1,438 s each on 16 vCPUs (AMD EPYC).", "single points in PBEsol, RPBE, optB86b-vdW, in our DFT code, 4 runs (191 to 192 atoms): 172 to 2,166 s each on 8 vCPUs (AMD EPYC, Intel Xeon).", "relaxations of a reference crystal or molecule in each functional, in our DFT code, 8 runs (1 to 36 atoms): 4 to 37 s each on 8 vCPUs (AMD EPYC).", "a search for forms and paths with the learned potential PET-OMat-S 1.0, which only proposes structures (191 atoms): 2,036 s on 8 vCPUs (AMD EPYC).", "a stretch of the search for the lowest path, which is many r²SCAN relaxations and elastic bands, in our DFT code, 4 runs (191 atoms): 2,243 to 3,263 s each on 16 vCPUs (AMD EPYC).", "r²SCAN single points at the full cutoff, on the fine mesh with a search for lower electronic states, and on the coarse mesh, in our DFT code, 2 runs (191 to 192 atoms): 552 to 1,646 s each on 32 vCPUs (AMD EPYC).", "single points in HSE06, in our DFT code (191 atoms): 127 s on one H200.", "a search for single sites' forms with the learned potential PET-OMat-S 1.0, which only proposes structures, 2 runs (191 to 192 atoms): 161 to 722 s each on 4 vCPUs (AMD EPYC, Intel Xeon).", "r²SCAN relaxations of one site, in our DFT code, 2 runs (191 to 192 atoms): 99 to 182 s each on 8 vCPUs (AMD EPYC)."]}